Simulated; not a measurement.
{"formula": "Ca2CuIrO6", "space_group": "P-1", "property": "magnetic ordering temperature, exchange couplings and magnons", "method": {"name": "r²SCAN linear response, with a classical Monte Carlo", "program": "The DFT code and UppASD 6.0.2"}, "notes": ["The spins are turned slightly, with all the electrons free to relax, and the energy is mapped on E = −Σ J e·e over pairs of unit vectors, so a positive J favours parallel spins.", "The magnons are from linear spin-wave theory without anisotropy.", "The response leaves out the U with which the crystal was relaxed.", "The Curie–Weiss temperature is much rougher than an ordering temperature, and can have the wrong sign where couplings compete.", "A coupling's neighbours are the number of such pairs that an atom of its first site has, on average.", "An element's sites are numbered as they come in the structure.", "The values leave out spin–orbit coupling.", "The remaining notes are on the crystal's structure and ground state.", "With spin–orbit coupling a gap in r²SCAN+U is usually too narrow, so it needn't be nearer the real one than the gap without.", "The magnetic orders were compared without spin–orbit coupling, which is strong on Ir, and can change which is lowest.", "r²SCAN+U can choose the wrong magnetic order, or give one to a crystal that really has none.", "Where Cu is beyond divalent, the gap and the moments can be false: r²SCAN with a U gave both to LaCuO₃, whose films are paramagnetic metals (Wang et al., arXiv:2504.07369, 2025)."], "caution": "The crystal's structure or ground state is in some doubt; see the notes after the results.", "values": {"neel_temperature_K": 75, "mean_field_temperature_K": 114, "curie_weiss_temperature_K": -122, "model_keeps_the_order": true, "magnon_bandwidth_meV": 62, "fastest_magnon_speed_km_per_s": 14, "slowest_magnon_speed_km_per_s": 6.5, "mean_spins_with_what_they_induce_μB": {"Cu": 0.81, "Ir": 2.66}, "chief_couplings": [{"pair": "Cu–Ir", "distance_Å": 3.73, "neighbours": 2, "spins": "opposed", "J_meV": -6.3}, {"pair": "Cu–Ir", "distance_Å": 3.73, "neighbours": 2, "spins": "opposed", "J_meV": -3.58}, {"pair": "Cu–Ir", "distance_Å": 4.19, "neighbours": 2, "spins": "parallel", "J_meV": 3.4}, {"pair": "Ir–Ir", "distance_Å": 5.24, "neighbours": 2, "spins": "parallel", "J_meV": -1.64}, {"pair": "Ir–Ir", "distance_Å": 5.31, "neighbours": 2, "spins": "parallel", "J_meV": -1.68}, {"pair": "Ir–Ir", "distance_Å": 5.58, "neighbours": 2, "spins": "opposed", "J_meV": -4.99}, {"pair": "Ir–Ir", "distance_Å": 5.58, "neighbours": 2, "spins": "opposed", "J_meV": -1.98}, {"pair": "Ir–Ir", "distance_Å": 5.65, "neighbours": 2, "spins": "opposed", "J_meV": -1.77}, {"pair": "Ir–Ir", "distance_Å": 5.65, "neighbours": 2, "spins": "opposed", "J_meV": 0.14}, {"pair": "Cu–Cu", "distance_Å": 7.46, "neighbours": 2, "spins": "parallel", "J_meV": -2.47}, {"pair": "Cu–Cu", "distance_Å": 7.46, "neighbours": 2, "spins": "parallel", "J_meV": -0.02}]}, "structure": {"cell": {"a": 5.24, "b": 5.309, "c": 5.575, "alpha": 118.41, "beta": 117.17, "gamma": 90}, "sites": [["Ca", "2i", 0.2346, 0.7259, 0.4602], ["Cu", "1a", 0, 0, 0], ["Ir", "1e", 0.5, 0.5, 0], ["O", "2i", 0.1824, 0.6836, 0.9871], ["O", "2i", 0.2377, 0.2067, 0.5551], ["O", "2i", 0.3625, 0.2681, 0.1237]], "relaxed_in": "r²SCAN+U (U = 3 eV on Cu)", "starting_structure": "a calculated one from the Alexandria database"}, "ground_state": {"method": "r²SCAN+U", "program": "dft", "energy_above_hull_meV_per_atom": 28, "magnetic_order": "antiferromagnetic"}, "notes_on_the_results": {"notes": ["In this calculation it is an insulator, with a gap of 0.45 eV. That is judged on a k-mesh, between whose points so narrow a gap may close. The moments on O1 (0.12 μB) and O2 (0.23 μB) count as induced, and not as spins. Induced moments are by Hirshfeld's partitioning.", "All of one atom's couplings add up to: Cu +19.6, Ir +36.6 meV. In such a sum each counts as positive where it favours this order. The model fades them out between 7 and 14 Å, and each sum is of the faded ones, though the chief couplings are given whole. In the model, parallel spins lie 29 meV per spin above this order, with the structure held.", "In the model this order is stable against every small turn, so no spiral, canting or other order lies lower.", "The response is on a k-mesh of 128 points, with a smearing of 0.05 eV.", "Moments on 4d and 5d elements, here Ir, often shrink when they're turned far, which this model leaves out.", "With the same couplings, quantum spins that all had one S would have mean-field and Curie–Weiss temperatures (S + 1)/S times as large as these classical ones. But the model's moments differ in size, and if the real spins do too, no such factor holds.", "On Cu, r²SCAN's magnons are probably too high, as Sr₂CuO₂Cl₂'s are by nearly half.", "The remaining notes are on the crystal's structure and ground state.", "The crystal has moments on Ir, which has no U, and in our tests on such compounds the gap in r²SCAN+U was typically a third of HSE06's."]}, "run_times": {"this_property": ["r²SCAN single point (20 atoms, 64 k-points, spin-polarised, light settings): 16 s on 16 vCPUs (AMD EPYC).", "r²SCAN single point with exchange couplings (20 atoms, 128 k-points, spin-polarised): 15 min on 16 vCPUs (Intel Xeon).", "UppASD, classical Heisenberg Monte Carlo temperature scan with the model's ground state and spin waves (4 spins and 388 couplings per cell, supercells of some thousands of spins): 2.0 min on 2 vCPUs (AMD EPYC).", "Together these used 4.0 vCPU-hours."]}}